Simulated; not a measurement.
{"material": "amorphous In₃₈Sn₃₅Zn₂₇ oxide", "family": "amorphous oxide semiconductors", "design": {"base": "Sn", "second": "Zn", "second_percent": 27, "third": "In", "third_percent": 38, "fourth": null, "fourth_percent": 0}, "nominal_atomic_percent": {"In": 14.96, "O": 60.63, "Sn": 13.78, "Zn": 10.63}, "method": "One cell of this glass, which learned potentials quenched from the melt and DFT then relaxed. One cell's values scatter about the glass's. Springs kept the hot anions from pairing. So fast a quench leaves more disorder than a real glass has, and the composition may really crystallise or unmix. VASP then calculated the cells in r²SCAN+rVV10 at one k-point, without spin. A cell counts as relaxed if no force is over 0.15 eV/Å. A learned potential proposes how the ions follow a strain or a field, and directions in which it slides are pinned. That can leave one cell's modulus a fifth too high. The moduli are Voigt's averages, an upper bound. Neighbours are counted within 1.32 times the cation's usual distance to its three nearest anions, and their means are over the cations. The mean bond length averages each kind of bond's median. The formation energy is from the elements' crystals and molecules, whose runs had their own cutoff and k-meshes, with no correction. The electrons' responses are plain r²SCAN's. ε∞ is from our DFT code, by perturbation theory on a 3×3×3 mesh, with the cells as VASP had relaxed them. The ions' part of κ is VASP's, with Born charges from a finite field at one k-point. The spectrum is VASP's, of independent electrons on a 3×3×3 mesh, with the empty bands raised by HSE06's shift. Tauc's line is fitted where α is 30,000 to 200,000 per cm, and no gap is given where it ends well below the cells' lowest transitions. The index is at 633 nm, from our DFT code's ε∞, with that spectrum's dispersion.", "check_against_measurements": {"summary": "Against measurements on dense films and bulk glasses of oxides and oxynitrides, this method's mean error, and its root-mean-square error in a change, were: density 1% low and 5% (45 cases); Young's modulus 18% low and 21% (29 cases); index 1% high and 3% (34 cases); dielectric constant κ 3% low and 37% (76 cases); Tauc gap 13% low and 23% (31 cases, and 1 with no value). Over amorphous materials of all sorts, they were 1% high and 2% for 50 bond lengths, and 1% high and 13% for 53 coordination numbers. No formation energy or thermal conductivity was compared. Those cases had ε∞ from VASP's finite field at one k-point, so the index and κ with our DFT code's ε∞ haven't been compared with measurements.", "properties": {"density": {"bar": "met", "least_change_taken_as_resolved": "12%"}, "Young's modulus": {"bar": "missed, with an error in a change of 21% (23% among films), against a bar of 11% and 64% for predicting no change", "least_change_taken_as_resolved": "26%"}, "refractive index": {"bar": "missed, with an error in a change of 4.1% among films, against a bar of 3.5% and 19% for predicting no change", "least_change_taken_as_resolved": "7%"}, "dielectric constant κ": {"bar": "missed, with an error in a change of 37% (45% among films), against a bar of 15% and 90% for predicting no change", "least_change_taken_as_resolved": "57%"}, "mean bond length": {"bar": "missed, with an error in a change of 2.7% among films, against a bar of 2% and 22% for predicting no change", "least_change_taken_as_resolved": "4%"}, "mean coordination number": {"bar": "missed, with an error in a change of 13% (15% among films), against a bar of 10% and 69% for predicting no change", "least_change_taken_as_resolved": "17%"}}}, "atoms_in_the_cell": {"In": 14, "O": 60, "Sn": 14, "Zn": 11}, "density_g_per_cm3": 6.463, "youngs_modulus_gpa": 106.438, "mean_coordination": 5.282, "mean_bond_length_angstrom": 2.072, "formation_energy_ev_per_atom": -1.73, "static_dielectric_constant": 15.825, "refractive_index": 2.157, "bulk_modulus_gpa": 108.918, "shear_modulus_gpa": 39.801, "electronic_dielectric_constant": 4.363, "hse06_gap_between_levels_at_gamma_ev": 2.024, "failures": [], "structure_from_the_learned_potential": {"cubic_cell_side_angstrom": 10.861, "positions_angstrom": {"In": [[4.661, 7.941, 7.806], [1.543, 5.785, 8.752], [8.837, 3.053, 1.663], [8.37, 0.431, 3.787], [6.755, 5.436, 9.814], [0.511, 1.497, 4.11], [9.544, 8.222, 9.35], [1.407, 2.637, 7.766], [5.162, 2.365, 4.624], [3.541, 6.345, 1.33], [8.662, 5.072, 4.842], [1.827, 4.534, 4.969], [1.717, 0.719, 10.725], [4.607, 0.758, 8.528]], "O": [[6.926, 1.035, 5.199], [10.36, 4.25, 0.816], [7.106, 9.546, 3.849], [2.489, 6.715, 4.918], [4.124, 8.797, 4.034], [4.498, 0.784, 6.199], [1.978, 10.688, 4.278], [1.796, 5.669, 2.135], [5.099, 4.549, 8.847], [7.808, 4.197, 3.13], [6.875, 7.537, 1.232], [0.565, 8.745, 6.258], [1.53, 2.501, 5.695], [5.426, 9.708, 9.004], [9.453, 6.668, 2.483], [6.097, 3.421, 6.247], [2.916, 10.583, 9.37], [0.803, 2.189, 9.718], [3.244, 9.181, 6.615], [3.474, 2.546, 8.392], [2.108, 10.269, 1.49], [1.312, 0.356, 7.212], [2.755, 2.477, 0.739], [1.049, 8.287, 3.186], [6.118, 9.012, 6.511], [9.879, 1.512, 2.661], [2.476, 4.735, 7.194], [5.278, 2.925, 2.631], [5.863, 7.255, 9.441], [9.982, 0.137, 5.06], [10.799, 5.611, 4.924], [10.816, 7.756, 0.221], [7.977, 3.688, 8.535], [7.309, 4.149, 0.541], [1.261, 3.272, 3.2], [8.665, 6.242, 6.656], [7.498, 1.081, 1.916], [8.665, 6.318, 9.846], [10.791, 6.9, 8.247], [2.737, 7.592, 8.751], [9.337, 1.291, 7.695], [3.896, 4.048, 5.028], [5.092, 6.343, 6.489], [5.351, 10.381, 1.021], [7.919, 9.593, 10.267], [4.735, 0.448, 3.468], [9.195, 9.536, 2.209], [0.022, 4.171, 8.289], [6.687, 1.17, 8.163], [8.991, 3.172, 5.543], [4.947, 6.027, 2.93], [4.856, 4.938, 0.528], [0.047, 9.73, 8.822], [10.696, 10.712, 0.439], [4.039, 8.246, 0.921], [5.274, 2.005, 10.443], [7.466, 6.843, 4.411], [8.694, 9.14, 7.425], [8.734, 1.869, 10.625], [2.364, 4.888, 10.477]], "Sn": [[10.228, 10.488, 6.976], [5.528, 10.206, 5.026], [1.886, 9.336, 8.144], [3.926, 3.512, 10.193], [2.124, 8.717, 4.902], [1.385, 3.879, 1.289], [0.328, 9.144, 1.577], [8.737, 0.083, 0.668], [7.758, 2.353, 6.832], [6.12, 4.641, 2.145], [7.929, 7.957, 2.839], [3.881, 9.824, 2.277], [4.493, 4.457, 6.946], [5.895, 8.752, 10.792]], "Zn": [[7.046, 2.439, 9.791], [4.426, 6.527, 4.668], [7.194, 10.126, 8.149], [9.851, 2.619, 9.192], [10.545, 6.988, 6.333], [5.599, 1.398, 1.503], [9.308, 5.261, 8.204], [2.641, 0.739, 5.834], [0.388, 6.463, 3.238], [7.5, 7.698, 6.184], [9.698, 6.112, 0.647]]}}, "structure_relaxed_by_dft": {"cubic_cell_side_angstrom": 10.833, "positions_angstrom": {"In": [[4.645, 7.932, 7.793], [1.541, 5.776, 8.729], [8.802, 3.04, 1.663], [8.347, 0.425, 3.778], [6.743, 5.416, 9.784], [0.501, 1.497, 4.103], [9.515, 8.203, 9.324], [1.395, 2.627, 7.754], [5.167, 2.369, 4.601], [3.509, 6.33, 1.296], [8.644, 5.047, 4.821], [1.837, 4.527, 4.95], [1.717, 0.718, 10.711], [4.595, 0.754, 8.498]], "O": [[6.916, 1.033, 5.193], [10.323, 4.23, 0.81], [7.076, 9.517, 3.838], [2.491, 6.699, 4.913], [4.129, 8.768, 4.035], [4.497, 0.793, 6.193], [1.969, 10.662, 4.269], [1.785, 5.639, 2.125], [5.104, 4.517, 8.808], [7.771, 4.169, 3.135], [6.849, 7.496, 1.222], [0.554, 8.733, 6.239], [1.521, 2.501, 5.679], [5.412, 9.687, 8.989], [9.402, 6.628, 2.486], [6.118, 3.446, 6.207], [2.911, 10.553, 9.356], [0.805, 2.209, 9.735], [3.232, 9.168, 6.603], [3.452, 2.531, 8.375], [2.111, 10.231, 1.493], [1.305, 0.372, 7.206], [2.775, 2.462, 0.754], [1.029, 8.258, 3.19], [6.1, 8.994, 6.509], [9.862, 1.492, 2.634], [2.491, 4.737, 7.178], [5.257, 2.937, 2.616], [5.834, 7.222, 9.417], [9.957, 0.132, 5.046], [10.774, 5.583, 4.913], [10.804, 7.723, 0.221], [7.958, 3.682, 8.508], [7.294, 4.138, 0.535], [1.242, 3.263, 3.187], [8.637, 6.216, 6.629], [7.472, 1.082, 1.92], [8.642, 6.306, 9.816], [10.777, 6.905, 8.218], [2.733, 7.577, 8.747], [9.333, 1.306, 7.678], [3.895, 4.029, 5.002], [5.105, 6.352, 6.466], [5.375, 10.343, 1.045], [7.895, 9.562, 10.248], [4.709, 0.46, 3.468], [9.167, 9.487, 2.211], [0.033, 4.169, 8.27], [6.675, 1.167, 8.132], [8.992, 3.134, 5.497], [4.917, 6.037, 2.904], [4.841, 4.928, 0.511], [0.041, 9.718, 8.814], [10.67, 10.679, 0.44], [4.026, 8.232, 0.914], [5.257, 1.984, 10.407], [7.404, 6.803, 4.399], [8.673, 9.112, 7.405], [8.706, 1.855, 10.599], [2.355, 4.866, 10.443]], "Sn": [[10.198, 10.467, 6.962], [5.519, 10.187, 5.025], [1.874, 9.314, 8.136], [3.918, 3.497, 10.159], [2.109, 8.695, 4.893], [1.377, 3.85, 1.272], [0.329, 9.116, 1.577], [8.713, 0.075, 0.678], [7.753, 2.352, 6.808], [6.101, 4.655, 2.135], [7.887, 7.922, 2.838], [3.885, 9.801, 2.278], [4.503, 4.467, 6.906], [5.88, 8.727, 10.762]], "Zn": [[7.027, 2.421, 9.763], [4.444, 6.586, 4.638], [7.18, 10.1, 8.131], [9.826, 2.634, 9.194], [10.515, 6.971, 6.306], [5.576, 1.408, 1.49], [9.29, 5.25, 8.182], [2.641, 0.748, 5.827], [0.374, 6.429, 3.216], [7.438, 7.646, 6.18], [9.669, 6.086, 0.642]]}}, "run_times": ["r²SCAN response to a field in our DFT code, 4 runs (99 to 104 atoms): 27 to 36 s each on one H100."]}